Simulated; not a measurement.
{"subject": "A step of wet etching: the Ge–Si bond of Ge(SiH₃)₂(OH)–SiH₃, attacked in water by peracetic acid, as an oxidant, with 3 further water molecules", "context": "The cluster is a free molecule that stands for one site of SiGe, with no lattice to hold it. The etchant is met in mixtures of HF, H₂O₂ and acetic acid. Clusters and etchants are crossed systematically, so this needn't be a workable etch, and one step's rate isn't a film's etch rate.", "cluster_smiles": "[OH][Ge:1]([SiH3])([SiH3])[SiH3:2]", "etchant_smiles": "[OH:3][O:4]C(C)=O", "numbered_atoms": "1 is the centre, 2 leaves it, and 3 or an atom like it attacks, and parts from 4. Protons on N, O, S and halogens are free to move, so the names are of the starting forms.", "total_charge": 0, "method": {"search": "A learned potential (OrbMol-v2), with a correction for the solvent that we fitted to DFT, searched at random for the complexes, intermediates and saddles, with protons passing directly or by way of the other molecules. It kept only paths on which the named etchant breaks the named bond, though a water may bind the centre too, and which leave the cluster's other bonds whole. So an attack by another of the molecules, on another bond or on a capping group may be faster. Most of that search ran on a quicker network that we taught to copy the potential, which then refined the lowest. All structures are closed shells, so no path by way of radicals, or of the solid's own electrons and holes, was searched.", "structures_and_vibrations": "B3LYP-D4 in PySCF, in a C-PCM continuum of water with SMD's radii (but at least 2 Å for metals), then converged the lowest candidates, followed each saddle downhill to both its ends by relaxations in short steps, and gave the vibrations, by differences of its forces. Its basis is def2-SVP on H to F, and def2-TZVP on heavier atoms without the main groups' f functions, with diffuse functions on N, chalcogens and halogens. Every structure, vibration and energy here is from DFT or beyond. ", "energies": "Final energies are single points by PySCF, in the def2-TZVPD basis with density fitting, in SMD's continuum of water at 25 °C, with SMD18's radii for Br and I and at least 2 Å for each metal. Elements past Kr have def2's scalar-relativistic core potentials, and there is no other relativity, no spin–orbit coupling and no counterpoise correction. The second continuum is C-PCM, with 1.2 times the van der Waals radii (1.32 Å for H, and at least 2.4 Å for metals) and no surface tensions. The values in a vacuum are on the same structures. There most ions with two or more negative charges don't bind their last electrons, which only the basis holds in. CCSD(T) is a composite estimate of its basis limit in a vacuum, with ωB97M-V's solvation energy added: Hartree–Fock in quadruple zeta, MP2's correlation extrapolated from triple and quadruple zeta (both by PySCF), and Psi4's DLPNO-CCSD(T) less its local MP2 in triple zeta, with its normal cut-offs, but for a tight one on pairs and looser ones on triples. The bases are jun-cc-pV(n+d)Z for H, B to F and Al to Cl, cc-pwCVnZ for the d block, and aug-cc-pwCVnZ less its highest diffuse shell for the heavier p block, with core potentials from Cu on. The d block's outer cores and the heavier p block's d shells are correlated, and other cores are frozen. On 14 small reactions of ours, the local approximation was 0.014 eV (0.6% of their mean size) from canonical CCSD(T) on average, and at most 0.04 eV (3%), and bound every complex a little too weakly.", "charges_and_bond_orders": "Charges, Wiberg's bond orders (both in intrinsic atomic orbitals) and frontier levels are ωB97M-V's in SMD. Atoms are numbered by their lines in that point's own structure, and angles are in degrees.", "free_energies": "A free energy adds to each method's energy the zero-point and thermal terms of a rigid rotor and harmonic oscillator, with Grimme's free-rotor entropy for soft modes, at 1 mol/L. Each state is the lowest arrangement that was found for it, with no symmetry number or entropy of conformers, so values are for one bond. Changes of conformer and of hydrogen bonds, the moves of protons away from an intermediate's centre or within the reactants' and products' complexes, and a metal's uptake of water are all taken to be fast.", "barriers_and_rates": "The barrier is the largest rise in free energy along the path, from the separate reactants, their complex, or any intermediate that is reached before that rise's top. B3LYP-D4, with estimated thermal terms, judges which minima off the path are so reached. But where such a minimum seemed deep enough to raise the barrier, and its way in lay within about 30 kJ/mol of that top, ωB97M-V at 25 °C settles it for all methods. Every method's barrier is along the path that is lowest by ωB97M-V, which needn't be its own lowest. Rates are Eyring's, with no tunnelling or recrossing. The continuum is that of pure water at 25 °C at every temperature, which is a rough stand-in for a hot or concentrated bath, and its own entropy is counted in the energy. Bringing molecules together costs a gas's entropy here, so a barrier from the separate reactants probably grows too fast with temperature, by roughly 15 kJ/mol in 100 K, and these rates give no reliable activation energy."}, "known_errors": "These calculations missed their check against measurements, in every method. On 31 measured rates of molecules in water, ωB97M-V's barriers are 13 kJ/mol (17%) off on average, which is over a hundredfold in rate. It orders 49 of 53 clearly different pairs of molecules' rates rightly, but its differences are about as far off as the measured ones are large. Against 19 etch rates of Si, Ge and their compounds, each taken as one site's barrier, it's 27 kJ/mol (30%) off, and orders only 16 of 21 clear pairs rightly, so it doesn't predict selectivities. Its 22 activation energies are 30 kJ/mol (51%) too low on average. No molecule tested an oxidation, fluoride's attack on Si, or any bond of Si or Ge but Si–O, and nothing tested HfO₂, ZrO₂, a low-k film or any III–V compound but AlN. For bonds of Ge, ωB97M-V rightly makes SiGe slower than Si in TMAH, but with a barrier 40 kJ/mol (46%) too high. That of Ge in H₂O₂ is 57 (83%) too high, which wrongly makes it slower than Si there, though it really etches far faster. In our oxidations by peroxides, ωB97M-V is on average 14 kJ/mol (about 12% of the barrier) above CCSD(T) at 100 highest saddles whose O–O is over 1.7 Å, by up to 49, but on average level with it at 292 shorter ones. So a barrier with a long O–O is probably too high, and its choice between two mechanisms with unlike O–O lengths is unreliable. The products' complex is the lowest oxidised form that was found, which may lie further steps beyond the last saddle. In our own tests, three new searches in place of the one, with an earlier and less thorough way of following them up, moved 102 barriers by 4 kJ/mol (6%) on average, 13 of them by over 10, and by at most 26. Converging and vibrating the structures again in a triple-zeta basis on every atom moved 21 smaller cases' barriers by 1.2 kJ/mol (1.4%) on average, and by at most 4. The forces leave out the grid's response. Adding it, on a finer grid, moved 34 structures' free energies by 0.3 kJ/mol on average (0.4% of a typical barrier), and by at most 3.", "separate_reactants": {"about": "The zero of every level is the cluster alone at 1 mol/L, and the etchant together with its waters at 1 mol/L, each in the continuum.", "cluster": {"centre": "Ge2", "centre's_charge": 0.33, "centre's_neighbours": [{"atoms": "Ge2–Si5", "group": "SiH₃, which leaves", "length_ang": 2.404, "bond_order": 0.96, "charge": 0.42}, {"atoms": "Ge2–O1", "group": "OH", "length_ang": 1.852, "bond_order": 0.73, "charge": -0.89, "hydrogen_bonds_accepted": 0, "angle_from_the_leaving_atom": 107}, {"atoms": "Ge2–Si3", "group": "SiH₃", "length_ang": 2.396, "bond_order": 0.97, "charge": 0.44, "angle_from_the_leaving_atom": 113}, {"atoms": "Ge2–Si4", "group": "SiH₃", "length_ang": 2.404, "bond_order": 0.96, "charge": 0.42, "angle_from_the_leaving_atom": 113}], "highest_filled_eV": -9.252, "lowest_empty_eV": 0.746}, "etchant_with_its_waters": {"molecules": "C₂H₄O₃ + 3 H₂O", "highest_filled_eV": -11.032}}, "mechanism": "oxidation in several steps", "lowest_path_found": [{"point": "the reactants' complex", "molecules": "GeSi₃H₁₀O + C₂H₄O₃ + 3 H₂O", "free_energy_at_25_C_kJ_per_mol": {"ωB97M-V": 16.9, "PBE0-D3(BJ)": 13.9, "r²SCAN-D4": 14.9, "LC-ωPBE-D3(BJ)": 16.2, "ωB97M-V in C-PCM": 21.3}, "energy_without_thermal_terms_by_ωB97M-V_kJ_per_mol": -39.2, "centre": "Ge2", "centre's_charge": 0.3, "centre's_neighbours": [{"atoms": "Ge2–Si5", "group": "SiH₃, which leaves", "length_ang": 2.402, "bond_order": 0.97, "charge": 0.43}, {"atoms": "Ge2–O1", "group": "OH", "length_ang": 1.861, "bond_order": 0.69, "charge": -0.79, "hydrogen_bonds_accepted": 2, "angle_from_the_leaving_atom": 105}, {"atoms": "Ge2–Si3", "group": "SiH₃", "length_ang": 2.399, "bond_order": 0.97, "charge": 0.44, "angle_from_the_leaving_atom": 113}, {"atoms": "Ge2–Si4", "group": "SiH₃", "length_ang": 2.4, "bond_order": 0.96, "charge": 0.44, "angle_from_the_leaving_atom": 114}], "imaginary_modes_counted_as_real_per_cm": ["8i"]}, {"point": "saddle 1", "what": "Between the two ends of its descents, Si5–O6 forms.", "unstable_mode_per_cm": "30i", "that_mode_mostly_changes": ["Si5–O6"], "free_energy_at_25_C_kJ_per_mol": {"ωB97M-V": 72.3, "PBE0-D3(BJ)": 69.4, "r²SCAN-D4": 66.7, "LC-ωPBE-D3(BJ)": 73.3, "ωB97M-V in C-PCM": 79.9}, "energy_without_thermal_terms_by_ωB97M-V_kJ_per_mol": 9.3, "centre": "Ge2", "centre's_charge": 0.27, "centre's_neighbours": [{"atoms": "Ge2–Si5", "group": "SiH₃, which leaves", "length_ang": 2.396, "bond_order": 0.96, "charge": 0.48}, {"atoms": "Ge2–O1", "group": "OH₂", "length_ang": 1.926, "bond_order": 0.59, "charge": -0.68, "hydrogen_bonds_accepted": 0, "angle_from_the_leaving_atom": 109}, {"atoms": "Ge2–Si3", "group": "SiH₃", "length_ang": 2.401, "bond_order": 0.97, "charge": 0.46, "angle_from_the_leaving_atom": 115}, {"atoms": "Ge2–Si4", "group": "SiH₃", "length_ang": 2.404, "bond_order": 0.98, "charge": 0.46, "angle_from_the_leaving_atom": 115}], "other_changing_bonds": [{"atoms": "Si5–O6", "length_ang": 2.617, "bond_order": 0.09}]}, {"point": "intermediate 1", "what": "an intermediate with the bond whole", "molecules": "GeSi₃C₂H₁₄O₄ + 3 H₂O", "free_energy_at_25_C_kJ_per_mol": {"ωB97M-V": 53.1, "PBE0-D3(BJ)": 50.8, "r²SCAN-D4": 42.2, "LC-ωPBE-D3(BJ)": 60.5, "ωB97M-V in C-PCM": 53.2}, "energy_without_thermal_terms_by_ωB97M-V_kJ_per_mol": -6.8, "centre": "Ge2", "centre's_charge": 0.2, "centre's_neighbours": [{"atoms": "Ge2–Si5", "group": "SiH₃(O), which leaves", "length_ang": 2.415, "bond_order": 0.86, "charge": 0.61}, {"atoms": "Ge2–O1", "group": "OH₂", "length_ang": 1.962, "bond_order": 0.55, "charge": -0.69, "hydrogen_bonds_accepted": 0, "angle_from_the_leaving_atom": 119}, {"atoms": "Ge2–Si3", "group": "SiH₃", "length_ang": 2.406, "bond_order": 0.98, "charge": 0.45, "angle_from_the_leaving_atom": 114}, {"atoms": "Ge2–Si4", "group": "SiH₃", "length_ang": 2.405, "bond_order": 0.98, "charge": 0.44, "angle_from_the_leaving_atom": 112}]}, {"point": "saddle 2", "what": "Between the two ends of its descents, Ge2–O6 forms, Ge2–Si5 breaks and O6–O7 breaks.", "unstable_mode_per_cm": "418i", "that_mode_mostly_changes": ["O6–O7", "Ge2–O6"], "free_energy_at_25_C_kJ_per_mol": {"ωB97M-V": 68.8, "PBE0-D3(BJ)": 59.2, "r²SCAN-D4": 34.4, "LC-ωPBE-D3(BJ)": 88.9, "ωB97M-V in C-PCM": 69.4}, "energy_without_thermal_terms_by_ωB97M-V_kJ_per_mol": 11.8, "centre": "Ge2", "centre's_charge": 0.19, "centre's_neighbours": [{"atoms": "Ge2–Si5", "group": "SiH₃(O), which leaves", "length_ang": 2.487, "bond_order": 0.71, "charge": 0.71}, {"atoms": "Ge2–O1", "group": "OH₂", "length_ang": 1.971, "bond_order": 0.54, "charge": -0.69, "hydrogen_bonds_accepted": 0, "angle_from_the_leaving_atom": 125}, {"atoms": "Ge2–Si3", "group": "SiH₃", "length_ang": 2.41, "bond_order": 0.98, "charge": 0.43, "angle_from_the_leaving_atom": 113}, {"atoms": "Ge2–Si4", "group": "SiH₃", "length_ang": 2.41, "bond_order": 0.97, "charge": 0.44, "angle_from_the_leaving_atom": 109}, {"atoms": "Ge2–O6", "group": "O(O)(Si)", "length_ang": 2.696, "bond_order": 0.14, "charge": -0.55, "hydrogen_bonds_accepted": 1, "angle_from_the_leaving_atom": 40}], "other_changing_bonds": [{"atoms": "Si5–O6", "length_ang": 1.8, "bond_order": 0.45}, {"atoms": "O6–O7", "length_ang": 1.581, "bond_order": 0.8}]}, {"point": "the products' complex", "molecules": "GeSi₃H₁₀O₂ + C₂H₄O₂ + 3 H₂O", "free_energy_at_25_C_kJ_per_mol": {"ωB97M-V": -427.4, "PBE0-D3(BJ)": -408.2, "r²SCAN-D4": -414.3, "LC-ωPBE-D3(BJ)": -422.6, "ωB97M-V in C-PCM": -424.1}, "energy_without_thermal_terms_by_ωB97M-V_kJ_per_mol": -494.0, "centre": "Ge2", "centre's_charge": 0.82, "centre's_neighbours": [{"atoms": "Ge2–Si5", "group": "SiH₃(O), which leaves", "length_ang": 3.205, "bond_order": 0, "charge": 1.0}, {"atoms": "Ge2–O1", "group": "OH", "length_ang": 1.821, "bond_order": 0.76, "charge": -0.83, "hydrogen_bonds_accepted": 1}, {"atoms": "Ge2–Si3", "group": "SiH₃", "length_ang": 2.405, "bond_order": 0.94, "charge": 0.45}, {"atoms": "Ge2–Si4", "group": "SiH₃", "length_ang": 2.408, "bond_order": 0.94, "charge": 0.43}, {"atoms": "Ge2–O6", "group": "O(Si)", "length_ang": 1.841, "bond_order": 0.68, "charge": -0.96, "hydrogen_bonds_accepted": 1}]}], "barrier": {"at_25_C_kJ_per_mol": {"ωB97M-V": 72.3, "PBE0-D3(BJ)": 69.4, "r²SCAN-D4": 66.7, "LC-ωPBE-D3(BJ)": 88.9, "ωB97M-V in C-PCM": 79.9}, "range_over_the_methods_kJ_per_mol": 22.2, "that_range_as_percent_of_ωB97M-V's_barrier": 31, "by_ωB97M-V_it_runs": "from the separate reactants to saddle 1", "its_parts_by_ωB97M-V_kJ_per_mol": {"energy_in_a_vacuum": 11.4, "the_continuum": -2.1, "zero_point_energy": 4.8, "thermal_enthalpy": -2.1, "minus_T_times_entropy": 60.2}, "the_same_rise_by_the_structures'_B3LYP-D4_kJ_per_mol": 65.1}, "rates": [{"celsius": 25, "barrier_by_ωB97M-V_kJ_per_mol": 72.3, "log10_of_the_rate_per_second_with_1_mol_per_L_of_etchant": {"ωB97M-V": 0.1, "PBE0-D3(BJ)": 0.6, "r²SCAN-D4": 1.1, "LC-ωPBE-D3(BJ)": -2.8, "ωB97M-V in C-PCM": -1.2}, "log10_of_the_dilute_rate_constant_from_the_separate_reactants_by_ωB97M-V_L_per_mol_s": 0.1}, {"celsius": 80, "barrier_by_ωB97M-V_kJ_per_mol": 83.7, "log10_of_the_rate_per_second_with_1_mol_per_L_of_etchant": {"ωB97M-V": 0.5, "PBE0-D3(BJ)": 0.9, "r²SCAN-D4": 1.3, "LC-ωPBE-D3(BJ)": -1.8, "ωB97M-V in C-PCM": -0.6}}], "net_reaction": {"about": "That bond's reaction with the neutral reagent, between separate molecules in the continuum with no explicit water, each at 1 mol/L but for water, which is pure. The path's own products may differ from these, as by taking up water. Against eight measured equilibria, ωB97M-V's net reactions are 28 kJ/mol (109%) too favourable for the four in which HF replaces a borate's OH, and 6 (47%) off on average for the rest.", "smiles": "CC(=O)OO + [OH][Ge]([SiH3])([SiH3])[SiH3] >> CC(=O)O + [OH][Ge]([SiH3])([SiH3])[O][SiH3]", "free_energy_at_25_C_kJ_per_mol": {"ωB97M-V": -444.1, "PBE0-D3(BJ)": -418.7, "r²SCAN-D4": -424.5, "LC-ωPBE-D3(BJ)": -437.4, "CCSD(T)": -447.5, "ωB97M-V in C-PCM": -442.3}, "energy_without_thermal_terms_by_ωB97M-V_kJ_per_mol": -450.5}, "other_saddles_or_held_points": {"about": "These are the structures' own B3LYP-D4 energies, with no thermal terms, above the reactants' complex. None is on the paths above.", "list": [{"between": ["the reactants' complex", "an intermediate with the bond whole"], "is_a_saddle": true, "energy_kJ_per_mol": 57.0, "changing_bonds_ang": ["Si–O 2.28"]}, {"between": ["the products' complex", "an intermediate with the bond whole"], "is_a_saddle": true, "energy_kJ_per_mol": 58.9, "changing_bonds_ang": ["Ge–Si 2.48", "Ge–O 2.70", "Si–O 1.81", "O–O 1.58"]}, {"between": ["the reactants' complex", "the products' complex"], "is_a_saddle": true, "energy_kJ_per_mol": 60.0, "changing_bonds_ang": ["Ge–Si 2.49", "Ge–O 2.58", "Si–O 1.84", "O–O 1.55"]}, {"between": ["the reactants' complex", "an adduct"], "is_a_saddle": false, "energy_kJ_per_mol": 61.1, "changing_bonds_ang": ["Ge–O 3.46"]}, {"between": ["intermediate 1", "an adduct"], "is_a_saddle": true, "energy_kJ_per_mol": 62.6, "changing_bonds_ang": ["Ge–O 3.34", "Si–O 2.06"]}]}, "starts_in_the_search": 8021, "doubts": ["Some of these results are doubtful; see the notes after them."], "series": ["Ge–SiH₃, with OH or SiH₃ on the centre, in which what changes is the number of SiH₃ groups on the centre", "Ge(OH)–SiH₃, with SiH₃ or GeH₃ on the centre, in which what changes is the number of GeH₃ groups on the centre", "M(OH) with three M′H₃ groups, one of which leaves, in which what changes is the elements M and M′", "Ge(SiH₃)₂(OH)–SiH₃ with each etchant"], "structures_ang": {"the separate cluster": ["O 1.787 0.954 -0.810", "Ge 0.280 0.121 -0.129", "Si 0.754 -2.191 -0.544", "Si 0.159 0.656 2.212", "Si -1.613 0.937 -1.366", "H 1.730 1.917 -0.717", "H 2.006 -2.586 0.151", "H -0.370 -3.017 -0.034", "H 0.911 -2.425 -2.002", "H 1.381 0.179 2.909", "H 0.044 2.127 2.390", "H -1.032 0.000 2.812", "H -1.741 2.407 -1.185", "H -2.851 0.278 -0.875", "H -1.443 0.642 -2.812"], "the reactants' complex": ["O -0.271 0.722 0.294", "Ge -1.547 0.256 -0.978", "Si -0.342 -1.197 -2.459", "Si -2.248 2.326 -1.969", "Si -3.263 -0.881 0.261", "O 2.094 1.556 -0.317", "O 2.529 0.490 -1.165", "C 3.189 -0.493 -0.506", "C 3.678 -1.531 -1.470", "O 3.346 -0.505 0.696", "O 0.691 -1.354 1.798", "O -1.305 1.917 2.470", "O -0.471 -0.198 3.999", "H 1.654 -1.255 1.713", "H -1.332 -1.973 -3.250", "H 0.518 -0.423 -3.386", "H 0.491 -2.130 -1.662", "H -3.247 2.061 -3.037", "H -2.858 3.198 -0.933", "H -1.072 3.017 -2.557", "H -4.324 -1.341 -0.671", "H -2.679 -2.055 0.958", "H -3.857 0.036 1.266", "H 0.031 -0.666 3.284", "H 4.776 -1.572 -1.402", "H 3.375 -1.314 -2.502", "H 3.279 -2.507 -1.157", "H -1.007 1.225 3.114", "H 0.336 -0.657 1.193", "H 1.143 1.266 -0.087", "H -0.838 2.726 2.730", "H 0.188 0.011 4.678", "H -0.657 1.243 1.051"], "saddle 1": ["O -0.641 -0.801 0.929", "Ge -1.505 0.496 -0.203", "Si -3.621 -0.587 -0.543", "Si -1.637 2.400 1.258", "Si -0.190 0.832 -2.178", "O 1.720 0.309 -0.466", "O 2.367 1.306 0.338", "C 2.066 1.274 1.622", "C 2.778 2.331 2.411", "O 1.280 0.468 2.124", "O 0.106 -2.938 -0.135", "O -0.883 -3.087 -2.696", "O 2.685 -2.102 -0.168", "H 3.051 -2.205 0.723", "H -4.239 -0.928 0.763", "H -3.438 -1.826 -1.341", "H -4.506 0.348 -1.284", "H -2.017 1.964 2.625", "H -2.679 3.309 0.716", "H -0.337 3.113 1.300", "H 0.553 -0.373 -2.608", "H 0.592 2.087 -2.162", "H -1.249 1.038 -3.220", "H -0.221 -2.991 -1.067", "H 3.469 2.912 1.789", "H 3.326 1.848 3.234", "H 2.023 3.000 2.854", "H 1.082 -2.754 -0.194", "H -0.364 -1.705 0.457", "H -1.780 -2.715 -2.694", "H -0.379 -2.493 -3.276", "H 2.387 -1.137 -0.226", "H 0.199 -0.395 1.319"], "intermediate 1": ["O 1.977 -0.021 -0.648", "Ge 0.437 -0.658 -1.683", "Si 1.046 -2.954 -2.067", "Si 0.810 0.679 -3.646", "Si -1.785 -0.353 -0.787", "O -0.874 0.170 0.814", "O -1.824 0.613 1.821", "C -1.695 1.904 2.142", "C -2.707 2.314 3.171", "O -0.857 2.649 1.659", "O 2.695 -1.705 1.152", "O 0.212 -1.962 2.130", "O 1.529 2.312 0.332", "H 2.297 -0.648 0.095", "H 0.155 -3.501 -3.121", "H 2.457 -3.051 -2.521", "H 0.876 -3.751 -0.826", "H -0.237 0.398 -4.662", "H 0.758 2.118 -3.281", "H 2.143 0.380 -4.229", "H -2.187 -0.831 -2.212", "H -2.506 -1.435 -0.057", "H -2.482 0.962 -0.849", "H 1.807 0.903 -0.242", "H -3.366 1.486 3.456", "H -3.301 3.144 2.759", "H -2.169 2.688 4.056", "H 1.817 -1.870 1.594", "H 3.270 -1.333 1.838", "H -0.203 -1.208 1.640", "H -0.233 -2.755 1.794", "H 0.637 2.345 0.753", "H 1.504 2.974 -0.376"], "saddle 2": ["O 2.012 -0.005 -0.579", "Ge 0.482 -0.631 -1.650", "Si 1.082 -2.945 -1.961", "Si 0.971 0.647 -3.634", "Si -1.908 -0.326 -1.035", "O -1.012 0.172 0.444", "O -1.972 0.634 1.613", "C -1.736 1.872 2.010", "C -2.669 2.288 3.118", "O -0.869 2.606 1.553", "O 2.558 -1.559 1.401", "O -0.037 -1.931 1.981", "O 1.516 2.379 0.241", "H 2.260 -0.610 0.206", "H 0.217 -3.517 -3.023", "H 2.504 -3.061 -2.375", "H 0.880 -3.710 -0.705", "H -0.042 0.371 -4.684", "H 0.948 2.096 -3.309", "H 2.317 0.296 -4.158", "H -1.997 -0.917 -2.461", "H -2.796 -1.319 -0.364", "H -2.589 0.972 -1.299", "H 1.851 0.936 -0.212", "H -3.405 1.512 3.359", "H -3.183 3.211 2.807", "H -2.063 2.518 4.008", "H 1.634 -1.786 1.693", "H 2.953 -2.394 1.105", "H -0.397 -1.193 1.434", "H -0.296 -1.720 2.890", "H 2.149 2.724 0.888", "H 0.640 2.389 0.697"], "the products' complex": ["O 1.585 0.538 -0.091", "Ge 0.859 -0.230 -1.574", "Si 2.073 -2.216 -2.178", "Si 0.491 1.631 -3.056", "Si -2.298 -0.181 -1.024", "O -0.782 -0.839 -1.003", "O -1.063 0.818 2.094", "C -0.873 1.988 1.768", "C -1.788 3.110 2.166", "O 0.139 2.370 1.014", "O 2.729 -1.171 1.633", "O 0.260 -1.601 2.626", "O -0.612 -3.159 0.511", "H 2.042 -0.096 0.529", "H 1.320 -2.902 -3.256", "H 3.414 -1.814 -2.668", "H 2.198 -3.094 -0.992", "H -0.647 1.310 -3.953", "H 0.181 2.834 -2.247", "H 1.723 1.850 -3.851", "H -2.991 -0.532 -2.289", "H -3.062 -0.733 0.118", "H -2.219 1.298 -0.926", "H -1.506 -3.523 0.598", "H -2.463 2.792 2.969", "H -2.384 3.397 1.284", "H -1.207 3.992 2.474", "H 1.871 -1.373 2.097", "H 3.273 -0.711 2.290", "H -0.159 -0.741 2.409", "H -0.090 -2.221 1.944", "H -0.710 -2.379 -0.080", "H 0.694 1.589 0.663"]}, "notes_on_the_results": {"doubts": ["For saddle 1: the surface is so flat that the vibrations don't confirm it as a saddle."]}, "run_times": ["search by a learned potential (OrbMol-v2) plus a model of solvation (33 atoms): 1,166 s on 32 vCPUs (AMD EPYC).", "convergence of saddles, with the descents to their ends, by B3LYP-D4 in C-PCM water, in PySCF, 8 runs (33 atoms): 651 to 2,019 s each on 16 vCPUs (AMD EPYC, Intel Xeon).", "relaxation of the lowest candidates by B3LYP-D4 in C-PCM water, in PySCF, 3 runs (33 atoms): 646 to 799 s each on 16 vCPUs (AMD EPYC, Intel Xeon).", "vibrations by B3LYP-D4 in C-PCM water, in PySCF, 5 runs (33 atoms): 942 to 1,386 s each on 32 vCPUs (AMD EPYC).", "search by a learned potential (OrbMol-v2) plus a model of solvation, 3 runs (15 to 18 atoms): 30 to 634 s each on 16 vCPUs (AMD EPYC).", "relaxation of the lowest candidates by B3LYP-D4 in C-PCM water, in PySCF, 4 runs (8 to 18 atoms): 30 to 246 s each on 4 vCPUs (AMD EPYC).", "vibrations by B3LYP-D4 in C-PCM water, in PySCF, 3 runs (15 to 18 atoms): 193 to 218 s each on 16 vCPUs (AMD EPYC).", "search by a learned potential (OrbMol-v2) plus a model of solvation, 2 runs (8 to 9 atoms): 22 to 279 s each on 4 vCPUs (AMD EPYC).", "vibrations by B3LYP-D4 in C-PCM water, in PySCF, 2 runs (8 to 9 atoms): 50 to 58 s each on 4 vCPUs (AMD EPYC).", "relaxation of the lowest candidates by B3LYP-D4 in C-PCM water, in PySCF (16 atoms): 183 s on 8 vCPUs (AMD EPYC).", "def2-TZVPD single points in PySCF, in four functionals in SMD water, and in ωB97M-V also in C-PCM and a vacuum, 5 runs (33 atoms): 855 to 1,228 s each on 8 vCPUs (AMD EPYC, Intel Xeon).", "def2-TZVPD single points in PySCF, in four functionals in SMD water, and in ωB97M-V also in C-PCM and a vacuum, 5 runs (8 to 18 atoms): 44 to 325 s each on 4 vCPUs (AMD EPYC)."]}